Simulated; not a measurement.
{"formula": "C15H12BrNO", "space_group": "P2_1", "property": "band gap", "method": {"name": "HSE06, without phonons or spin–orbit coupling, but for the values that name the coupling", "program": "dft", "known_error": ""}, "notes": ["HSE06's band edges were sought on its k-mesh, at points where the ground state's bands lie at or near their edges, and where its own levels pointed to a narrower gap. So a place that symmetry doesn't fix is usually taken from those bands, and is only rough.", "Coordinates of k are in the reciprocal axes of the conventional cell."], "values": {"band_gap_eV": 2.62, "gap_type": "direct", "valence_top_at": "near k = (0, 0.46, 0)", "conduction_bottom_at": "near k = (0, 0.46, 0)", "least_direct_gap_eV": 2.62, "band_gap_with_spin_orbit_eV": 2.62}, "structure": {"cell": {"a": 7.914, "b": 4.598, "c": 16.67, "beta": 96.99}, "sites": [["C", "2a", 0.0701, 0, 0.2658], ["C", "2a", 0.0663, 0.0706, 0.5892], ["C", "2a", 0.0699, 0.5406, 0.136], ["C", "2a", 0.0811, 0.2228, 0.3296], ["C", "2a", 0.076, 0.8451, 0.6468], ["C", "2a", 0.0842, 0.3328, 0.077], ["C", "2a", 0.2096, 0.8629, 0.2465], ["C", "2a", 0.2093, 0.1828, 0.5616], ["C", "2a", 0.2153, 0.6454, 0.1839], ["C", "2a", 0.2387, 0.739, 0.6758], ["C", "2a", 0.2425, 0.2222, 0.064], ["C", "2a", 0.3747, 0.5333, 0.1711], ["C", "2a", 0.3719, 0.0757, 0.5915], ["C", "2a", 0.3834, 0.8498, 0.6489], ["C", "2a", 0.3853, 0.3247, 0.1121], ["H", "2a", 0.0287, 0.7515, 0.9595], ["H", "2a", 0.0576, 0.6588, 0.4332], ["H", "2a", 0.0553, 0.1199, 0.8547], ["H", "2a", 0.0536, 0.4501, 0.7664], ["H", "2a", 0.1992, 0.3549, 0.517], ["H", "2a", 0.2536, 0.5623, 0.7189], ["H", "2a", 0.2548, 0.0586, 0.0184], ["H", "2a", 0.331, 0.9189, 0.2808], ["H", "2a", 0.3709, 0.6119, 0.4095], ["H", "2a", 0.4885, 0.6095, 0.2077], ["H", "2a", 0.5083, 0.7651, 0.6706], ["H", "2a", 0.4928, 0.8721, 0.4671], ["O", "2a", 0.2226, 0.3035, 0.3627], ["N", "2a", 0.4858, 0.6817, 0.4363], ["Br", "2a", 0.3973, 0.6711, 0.9034]], "relaxed_in": "r²SCAN+rVV10", "starting_structure": "a measured one from the Crystallography Open Database"}, "ground_state": {"method": "r²SCAN+rVV10", "program": "dft", "energy_above_hull_meV_per_atom": 232, "band_gap_eV": 2.0, "magnetic_order": "none"}, "notes_on_the_results": {"notes": ["Spin–orbit coupling doesn't change the gap in r²SCAN on this structure, and so is taken not to change HSE06's."]}, "run_times": {"this_property": ["HSE06 single point with band energies (60 atoms, 18 k-points, bands at 10 k-points): 1.8 min on 32 vCPUs (Intel Xeon).", "r²SCAN single point, 2 runs (60 atoms): 20 s (18 k-points) and 40 s (70 k-points) on 16 vCPUs (Intel Xeon).", "r²SCAN single point with band energies, 4 runs (60 atoms, 18 k-points): from 24 s (bands at 15 k-points) to 78 s (bands at 56 k-points) on 16 vCPUs (Intel Xeon), summing to 2.9 min.", "r²SCAN+SOC single point with band energies (60 atoms, 18 k-points, with a search for the band edges over many further k-points): 3.1 min on 16 vCPUs (Intel Xeon).", "Together these used 2.8 vCPU-hours.", "Of these, the runs added for a study of the band edges with spin–orbit coupling (methods run: r²SCAN, r²SCAN+SOC) used 1.9 vCPU-hours.", "A calculation may also rest on runs that weren't added for it."]}}